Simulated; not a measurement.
{"film": "amorphous In–Ga–Zn oxide (In:Ga:Zn = 3:1:1)", "defect": "one H in an oxygen vacancy", "method": "Plane-wave PAW DFT in VASP 6.6.1, with the potentials In_d, Ga_d_GW, Zn, O and H, at 450 eV, in a periodic amorphous cell of about 72 metal atoms, made self-consistent at the one k-point (¼, ¼, ¼). Each run begins with a rough one in PBEsol, which in a charged cell gives a BRMIX warning, as it starts from neutral atoms. Every run is a single point at a structure that r²SCAN relaxed in our DFT code, in a cell that a learned potential had quenched. A defect's structure is a minimum from a search about one site. It needn't be the lowest there, nor its charge the stable one. The cell has one defect for about 100 O, and a uniform background cancels any charge. Its O are matched to the perfect film's by the least movement, which also names any vacant site, and a distance from the defect is from the nearest of that site and its H. r²SCAN and LAK are meta-GGAs, and HSE06 is a screened hybrid. A shift is a core electron's binding energy, as XPS sees it, less its element's mean in the perfect cell. An initial-state shift has no hole, and is that of the depth of r²SCAN's 1s level, for the metals too. A shift with the hole comes from the cost in total energy of taking an electron from one atom's O 1s, In 3d, Ga 2p or Zn 2p shell and out of the cell, while the valence electrons relax, without spin, and the atoms and the other core electrons are held. That cost less the 1s level's depth is set against its mean over eight O, or two atoms of that metal, drawn at random from the perfect cell, and the difference is added to the initial-state shift. A defect's cell is aligned with the perfect one on the levels of the half of the atoms that lie furthest from the defect. The atoms described are any hydroxyl's O, the nearest metal to any H on metal and, where electrons are trapped, the nearby metal or pair of metals whose spheres gain most s electrons in r²SCAN. Beside an H, those must also match the metals that hold the electrons in our DFT code. If that leaves no O or no metal, the most changed one is added, which is that within 4 Å whose 1s level the defect moves most, up or down. In, Ga and Zn count as bonded to O within 2.65, 2.35 and 2.5 Å, and to H within 2.45, 2.2 and 2.25, and H to O within 1.3.", "film's_making": "The film is modelled by 8 cubic, periodic and stoichiometric cells of 168 atoms, with no surface and no hydrogen of their own. A learned potential cooled each from a melt, at 10 K/ps from 1,900 to 700 K, at no pressure. r²SCAN relaxed the cells to zero pressure, though a cube keeps a shear stress of about 1 GPa, and aged them: it put a vacancy (neutral, and +2) or a proton at each O, or a hydride beside each metal atom, relaxed, undid that and relaxed again, and kept any form that was over 0.04 eV lower with no O–O or metal–metal bond. A wider search can still find lower ones. A sputtered or ALD film isn't made so, and its structure may differ.", "known_errors": "An initial-state shift can have the wrong sign beside a defect: in our first 450 or so defects, r²SCAN's hole added 0.4 to 1.0 eV at a hydroxyl, and took 0.3 to 1.0 eV from a metal with trapped electrons, 0.2 ± 0.1 from a hydride's metal and 0.1 ± 0.2 from an O beside a vacancy. Beside a charged defect that was alone, with no free carriers, the shifts would be roughly 0.2 eV higher for each positive charge and lower for each negative one, which can be 100% of them, and that isn't added. The few drawn atoms leave the zero of the shifts with a hole unsure by about 0.04 eV, or 8% of a shift of 0.5 eV. In five defects' cells, a cutoff of 600 eV or four k-points moved r²SCAN's shifts by at most 0.01 eV, or 2% of their mean size. Between gases, such shifts were within about 5% of those of PySCF with all electrons, though each metal had only two or three gases. No larger cell was tried, and no second code has repeated a film.", "lab_check": "Against hydroxyls' measured O 1s shifts in eight crystalline hydroxides and oxyhydroxides, r²SCAN's were 14% (0.16 eV) off on average, mostly too small, which passes our bar of 25%. LAK's and HSE06's were 12% off. In amorphous InGaZnO₄, ZnGa₂O₄ and ZnAl₂O₄, seven separations of O 1s from a metal's line, less the same in that metal's own oxide, were 92% (0.23 eV) off in r²SCAN, which misses that bar, though the sources themselves scatter by 0.1 to 0.3 eV. The shifts of metal–metal bonds in GaSe and InSe had the right sign and were 33% too small, but are too few for a test. No shift at a vacancy or a hydride was checked.", "series": "XPS shifts: single H atoms in oxygen vacancies in amorphous In–Ga–Zn oxide (In:Ga:Zn = 3:1:1)", "cell": {"name": "cell 1, site 112", "atoms_with_no_defect": "In42 Ga14 Zn14 O98", "side_Å": 13.01, "film's_density_g/cm³": 6.27}, "charge": "+1", "hydrogen_is": "H on metal", "metals_about_the_vacant_site_in_the_perfect_film": "In2Ga", "atoms_within_4_Å_of_the_defect_or_described_below,_by_their_numbers_in_this_cell,_xyz_in_Å": "the vacant site: 0.05 -0.63 -0.18; H 167: 0.00 0.00 0.00; Ga 52: 0.06 -0.30 -1.72; In 41: 1.50 0.37 1.12; O 151: 1.35 -1.74 -1.29; O 129: -1.74 -0.99 -1.52; O 131: -0.02 1.60 -2.01; In 12: -2.25 -1.72 0.35; O 108: 0.41 -0.49 2.75; O 147: 2.43 -1.59 1.10; O 87: 2.76 0.78 -0.58; O 150: -0.52 -3.20 1.20; O 81: 1.33 2.53 1.06; O 71: -1.67 2.53 0.53; O 99: -2.50 -0.41 1.88; In 37: 1.45 -3.42 0.33; Ga 44: -1.18 2.85 -1.22; O 101: 0.06 -0.99 -3.58; In 22: 3.48 -1.33 -0.85; In 1: 2.08 2.97 -0.96; In 39: 0.38 -2.58 3.21; O 82: 0.03 -3.74 -2.57; Ga 54: -1.04 0.02 3.79; In 23: -3.12 1.68 1.71; In 9: 1.58 -2.50 -3.31", "atoms": [{"line": "O 1s of atom 129", "is": "the most changed O within 4 Å", "neighbours_(and_how_many_O_each_metal_has)": "Ga at 1.94 Å (4 O), In at 2.07 Å (5 O), In at 2.24 Å (5 O), In at 2.39 Å (6 O)", "from_the_defect_Å": 2.27, "in_the_perfect_film": "Ga at 1.89 Å (4 O), In at 2.10 Å (5 O), In at 2.18 Å (5 O), In at 2.44 Å (7 O)", "moved_from_there_Å": 0.33, "initial-state_shift_in_r²SCAN_eV": 0.97, "of_which_the_change_from_the_perfect_film_eV": 0.54, "shift_with_the_hole_eV": {"r²SCAN": 0.81, "LAK": 0.81, "HSE06": 0.87}}, {"line": "Ga 2p of atom 52", "is": "the nearest metal to an H on metal", "neighbours": "O at 1.93, 1.94, 1.98 and 1.98 Å; H at 1.74 Å; nearest metal In at 3.12 Å", "from_the_defect_Å": 1.58, "in_the_perfect_film": "O at 1.83, 1.84, 1.88 and 1.89 Å; nearest metal In at 3.08 Å", "moved_from_there_Å": 0.48, "initial-state_shift_in_r²SCAN_eV": 0.66, "of_which_the_change_from_the_perfect_film_eV": 0.34, "shift_with_the_hole_eV": {"r²SCAN": 0.46, "LAK": 0.46, "HSE06": 0.52}}], "other_atoms_within_4_Å": {"columns": "the atom (and its neighbours), its distance from the defect in Å, its initial-state shift in r²SCAN, and the change in that from the perfect film, in eV", "rows": ["In 41 (5 O and 1 H, was 6 O) 1.91 -0.21 0.34", "O 151 (In3Ga, was In3Zn) 2.04 0.03 0.45", "O 131 (Ga2Zn) 2.58 0.60 -0.15", "In 12 (5 O) 2.59 0.76 0.30", "O 108 (In3Ga) 2.82 -0.05 0.03", "O 147 (In3Ga) 2.86 -0.03 0.09", "O 87 (In3Zn) 2.93 -0.26 0.14", "O 150 (In3Ga) 2.97 1.06 0.20", "O 81 (In4) 3.05 -0.25 0.00", "O 71 (In2Ga) 3.08 -0.02 0.03", "O 99 (In3) 3.16 0.25 0.27", "In 37 (6 O) 3.16 0.49 0.57", "Ga 44 (4 O) 3.32 0.03 0.06", "O 101 (In3Ga) 3.42 0.33 -0.23", "In 22 (6 O) 3.57 0.18 0.02", "In 1 (6 O) 3.75 0.21 -0.02", "In 39 (6 O) 3.92 0.63 0.04", "O 82 (In3) 3.92 -0.36 0.16", "Ga 54 (4 O) 3.93 -0.01 0.09", "In 23 (5 O) 3.94 -0.12 0.09", "In 9 (5 O) 3.96 0.06 0.24"]}, "initial-state_shifts_in_r²SCAN_of_the_cell's_97_O": {"mean_change_from_the_perfect_film_of_the_12_within_4_Å_eV": 0.13, "greatest_eV": {"here": 1.06, "at_the_same_sites_in_the_perfect_film": 0.86}, "number_over_+0.8_eV": {"here": 3, "at_the_same_sites_in_the_perfect_film": 3}}, "rough_addition_to_the_shifts_beside_the_defect_if_it_were_alone,_with_no_background_or_free_carriers,_as_a_point_charge_in_the_film's_calculated_static_permittivity_eV": 0.18, "mean_seconds_for_one_hole_on_16_vCPUs,_with_the_last_two_starting_from_r²SCAN's_orbitals": {"the start in PBEsol": 294, "r²SCAN": 487, "LAK": 596, "HSE06": 3500}, "run_times": ["r²SCAN ground state, with core levels and field gradients, in VASP, 2 runs (168 atoms): 529 to 654 s each on 16 vCPUs (AMD EPYC, Intel Xeon).", "single points with a core hole in r²SCAN, then LAK, then HSE06, in VASP, 2 runs (168 atoms): 4,738 to 5,018 s each on 16 vCPUs (AMD EPYC).", "LAK ground state, with core levels and field gradients, in VASP (168 atoms): 1,132 s on 16 vCPUs (AMD EPYC).", "HSE06 ground state, with core levels and field gradients, in VASP (168 atoms): 2,405 s on 16 vCPUs (AMD EPYC)."]}